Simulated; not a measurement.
{"formula": "Hf2NiRuSb2", "space_group": "I-42d", "property": "lattice thermal conductivity", "of": {"temperature_K": 600}, "method": {"name": "the phonons' Boltzmann equation with three-phonon, four-phonon and isotope scattering, and wave-like tunnelling between branches, on forces from r²SCAN", "program": "The DFT code, phono3py 4.13 and FourPhonon 1.3, with our own scripts for the force constants", "known_error": "In our test of r²SCAN near 300 K on 44 crystals that are bonded in three dimensions, it lay typically 13% above single crystals' measured values and 50% above polycrystals', and one in ten was off by a factor of 2."}, "notes": ["The crystal is taken as perfectly ordered, and any mixing of its elements on one kind of site, as in a solid solution, would usually lower the conductivity, and greatly if their masses differ widely.", "The conductivity is a mean over directions, for the perfect lattice as it is at 0 K, whether or not that survives to this temperature.", "The force constants were fitted to the forces in 118 randomly displaced supercells, with Born charges found by perturbation theory with r²SCAN.", "The strongest bonds set the cubic forces' share, which says little of a loosely held atom.", "The carriers' medians are weighted by the heat that each mode carries, and that of the free path needn't be the product of the other two. These medians follow whichever modes still carry the heat, so more scattering can raise them.", "Branches are counted from the lowest at each wavevector.", "The phonons' mesh has 810 wavevectors, and a listed mode's share of the heat is that of all its equivalent wavevectors together. The modes nearest Γ also stand for the longer waves that the mesh misses, so their shares, and those of the lowest frequencies, depend on the mesh.", "Tunnelling between branches is in the conductivity, and is left out of the shares of the heat and of the medians.", "Wavevectors q are in the reciprocal axes of the conventional cell.", "The values leave out spin–orbit coupling."], "caution": "The crystal's structure or ground state is in some doubt; see the notes after the results.", "structure": {"cell": {"a": 6.184, "c": 12.343}, "sites": [["Hf", "8d", 0.2479, 0.25, 0.125], ["Ni", "4a", 0, 0, 0], ["Ru", "4b", 0, 0, 0.5], ["Sb", "8d", 0.7551, 0.25, 0.125]], "relaxed_in": "r²SCAN", "starting_structure": "a calculated one from the Open Quantum Materials Database"}, "values": {"conductivity_W_per_m_K": 5.7, "conductivity_by_axis_W_per_m_K": {"a": 5.8, "b": 5.8, "c": 5.4}, "isotopically_pure_conductivity_W_per_m_K": 5.7, "conductivity_in_100_nm_grains_W_per_m_K": 3.9, "conductivity_by_axis_within_one_100_nm_grain_W_per_m_K": {"a": 4.0, "b": 4.0, "c": 3.7}, "frequency_below_which_heat_is_carried_in_100_nm_grains_cm-1": {"50%": 73, "90%": 153}, "percent_of_heat_by_the_lowest_three_branches_in_100_nm_grains": 64, "lattice_thermal_diffusivity_mm2_per_s": 2.7, "isochoric_heat_capacity_MJ_per_m3_K": 2.08, "heat_carriers": {"median_free_path_nm": 33, "median_speed_km_per_s": 2.5, "median_lifetime_ps": 11, "percent_of_heat_capacity_that_carries_half_the_heat": 1.3}, "frequency_below_which_heat_is_carried_cm-1": {"50%": 61, "90%": 144}, "percent_of_heat_by_frequency_cm-1": {"0 to 20": 6, "20 to 40": 25, "40 to 60": 18, "60 to 80": 20, "80 to 100": 11, "100 to 120": 5, "120 to 140": 3, "140 to 160": 6, "over 160": 5}, "percent_of_heat_by_branch": {"1": 23, "2": 24, "3": 27, "4": 5, "5": 2, "6": 1, "7 to 36": 19}, "modes_that_carry_the_most_heat": [{"branch": 3, "at": "q = (1/9, 0, 0)", "equivalent_wavevectors": 4, "frequency_cm-1": 29, "speed_km_per_s": 4.8, "lifetime_ps": 64, "percent_of_heat": 4.6}, {"branch": 3, "at": "q = (1/9, 0, 1/5)", "equivalent_wavevectors": 8, "frequency_cm-1": 39, "speed_km_per_s": 4.7, "lifetime_ps": 32, "percent_of_heat": 3.5}, {"branch": 3, "at": "q = (1/9, 1/9, 1/5)", "equivalent_wavevectors": 8, "frequency_cm-1": 48, "speed_km_per_s": 4.6, "lifetime_ps": 24, "percent_of_heat": 2.3}, {"branch": 1, "at": "q = (1/9, 0, 0)", "equivalent_wavevectors": 4, "frequency_cm-1": 15, "speed_km_per_s": 2.6, "lifetime_ps": 99, "percent_of_heat": 2.1}, {"branch": 3, "at": "q = (0, 0, 1/5)", "equivalent_wavevectors": 2, "frequency_cm-1": 26, "speed_km_per_s": 4.8, "lifetime_ps": 67, "percent_of_heat": 2.0}, {"branch": 2, "at": "q = (1/9, 0, 0)", "equivalent_wavevectors": 4, "frequency_cm-1": 16, "speed_km_per_s": 2.6, "lifetime_ps": 95, "percent_of_heat": 2.0}, {"branch": 3, "at": "q = (2/9, 1/9, 1/5)", "equivalent_wavevectors": 16, "frequency_cm-1": 68, "speed_km_per_s": 4.3, "lifetime_ps": 13, "percent_of_heat": 1.9}, {"branch": 3, "at": "q = (1/9, 1/9, 0)", "equivalent_wavevectors": 4, "frequency_cm-1": 41, "speed_km_per_s": 4.7, "lifetime_ps": 29, "percent_of_heat": 1.7}], "heat_capacity_weighted_anharmonic_linewidth_percent_of_frequency": 1.2, "cubic_forces_at_classical_thermal_displacements_percent_of_harmonic": 17, "four_phonon_percent_of_heat_carrying_phonons_scattering": 5, "tunnelling_percent_of_conductivity": 5}, "ground_state": {"method": "r²SCAN", "program": "dft", "energy_above_hull_meV_per_atom": 0, "magnetic_order": "none"}, "notes_on_the_results": {"notes": ["The conductivity would be 6% higher without four-phonon scattering, and unchanged in the relaxation-time approximation.", "Our own correction for the longest sound waves, which phono3py's mesh samples poorly, gives 10% of the conductivity.", "The grains' walls are taken to scatter every phonon. The conductivity in grains includes 0.28 W/(m K) of tunnelling, which was calculated again with the walls' scattering added to the modes' widths. The values by axis within one grain include tunnelling.", "Tunnelling isn't calculated again for the mean values without four-phonon scattering and with one isotope of each element, but is held at 0.28 W/(m K).", "By the fitted force constants, the lowest optical mode at Γ is 82 cm⁻¹, with 63% of its kinetic energy on Hf and 37% on Sb; and the lowest mode of the waves that double the cell, at the zone-boundary point q = (0, 0, 1), is 65 cm⁻¹, moving the atoms mostly perpendicular to c, with 51% of its kinetic energy on Hf, 32% on Sb and 12% on Ru. A mode can be low because its atoms are heavy, so these shares needn't show which atom is held most loosely.", "A separate calculation of its harmonic spectrum, by frozen waves, found no imaginary mode at its own wavevectors.", "The remaining notes are on the crystal's structure and ground state.", "Without spin–orbit coupling, a narrow gap in r²SCAN of a compound of Sb, Te, Hg or Tl can be too wide as well as too narrow."]}, "run_times": {"this_property": ["Drawing of randomly displaced supercells: 1 s on 4 vCPUs (AMD EPYC).", "r²SCAN single point, 112 runs: from 10 s (36 atoms, 12 k-points) to 2.3 min (60 atoms, 16 k-points) on 16 vCPUs, summing to 76 min.", "r²SCAN single point, 10 runs (36 atoms, 9 k-points): 65 to 84 s each on 4 vCPUs (Intel Xeon), summing to 12 min.", "r²SCAN DFPT permittivity and Born charges with their ground state (12 atoms, 5×5×5 k-mesh, further k-points of its own for the field's response): 74 s on 16 vCPUs (Intel Xeon).", "phono3py and FourPhonon, phonon Boltzmann transport with three-phonon scattering and randomly sampled four-phonon processes, after a fit of force constants to given forces (12 atoms, 810 three-phonon q-points): 4.0 min on 16 vCPUs (Intel Xeon).", "Together these used 22 vCPU-hours."]}}